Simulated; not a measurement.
{"formula": "VCr2B2", "space_group": "P4/mbm", "property": "orbital make-up of the electronic states", "method": {"name": "r²SCAN, with Löwdin's projections of the states", "program": "our DFT code", "known_error": "In our tests on 61 crystals, our DFT code and VASP agreed within 0.05 eV on a centre and 1 point on a share nine times in ten, but another choice of orbitals often changes a share by 10 to 60% of itself, and typically moves a centre by 0.1 eV, or by 0.3 for an early metal's d and 0.7 for a metal's p."}, "notes": ["Our DFT code projects the states on free atoms' orbitals, made orthogonal by Löwdin's method, and our own script averages over energy, so counts and shares are approximate.", "A shell's centre is the mean energy of the middle 80% of its filled states, over all its element's atoms, and its marks are the means around their 10% and 90% points. Its count includes its share of the bonds, so a formally empty shell has one too.", "Energies are from the Fermi level, and states are counted down to −17 eV. A shell may have gaps between its marks, so its centre is a mean and needn't be a level. Weight in a distant band can pull a mark far out, and the centre too.", "Densities of states are of both spins, and are converged to about 5%, except beside narrow peaks and in dips. Those at the Fermi level are averaged over about 0.1 eV, so beside a steep edge they take in its tail.", "The rest of the states lies in shells that aren't named, such as most elements' outer s, or in no orbital, as between the atoms. Most metals' empty p shells aren't projected on, so their neighbours' counts and shares take in part of that weight.", "The remaining notes are on the crystal's structure and ground state.", "r²SCAN puts the magnetic metals Cr, Fe and Co too low in energy beside many of their compounds, so one that has been made can seem unstable, most of all where that element is among its competing phases."], "values": {"filled_shells": {"V 3d": {"electrons_per_atom": 3.8, "centre_eV": -2.64, "lower_mark_eV": -5.6, "upper_mark_eV": -0.7}, "Cr 3d": {"electrons_per_atom": 5.2, "centre_eV": -2.85, "lower_mark_eV": -6.0, "upper_mark_eV": -0.8}, "B 2p": {"electrons_per_atom": 2.6, "centre_eV": -4.68, "lower_mark_eV": -8.3, "upper_mark_eV": -2.5}}, "states_at_the_fermi_level_per_eV_per_atom": 0.58, "mean_states_per_eV_per_atom_in_ranges_from_the_fermi_level": {"−1.5 to 0 eV": 0.4, "−0.3 to 0 eV": 0.49, "0 to 0.3 eV": 0.59, "0 to 1.5 eV": 0.98}, "shares_at_the_fermi_level_percent": {"Cr 3d": 63, "V 3d": 31, "B 2p": 5, "the rest": 2}, "states_at_the_fermi_level_per_eV_per_atom_of_its_element": {"V 3d": 0.9, "Cr 3d": 0.91, "B 2p": 0.066}}, "structure": {"cell": {"a": 5.616, "c": 2.886}, "sites": [["V", "2a", 0, 0, 0], ["Cr", "4h", 0.1776, 0.6776, 0.5], ["B", "4g", 0.387, 0.887, 0]], "relaxed_in": "r²SCAN", "starting_structure": "a calculated one from the Open Quantum Materials Database"}, "ground_state": {"method": "r²SCAN", "program": "our DFT code", "energy_above_hull_meV_per_atom": 83, "magnetic_order": "none"}, "notes_on_the_results": {"notes": ["Within 1.5 eV of the Fermi level the density of states, per eV and atom and averaged over about 0.1 eV, is highest (1.90) at +1.35 eV. Within 1.5 eV of the Fermi level it is lowest (0.29) at −0.80 eV."]}, "run_times": {"this_property": ["Our DFT code, r²SCAN single point with density of states (10 atoms, 588 k-points, 3,312-point k-mesh for the density of states): 14 s on 16 vCPUs (AMD EPYC)."]}}